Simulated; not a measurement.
{"material": "amorphous SiO₂/largely crystalline HfO₂ with an oxide layer of 75% Ti and 25% Bi", "family": "dipole layers between amorphous silica and largely crystalline hafnia", "design": {"dopant": "Ti", "codopant": "Bi", "share": 25}, "added_cations_1e14_per_cm2": {"Bi": 1.81, "Ti": 5.44}, "method": "Learned potentials made this structure. NEP89 quenched the two films, and PET-MAD relaxed them, and then, with every mass set to 25 u, melted the middle of the stack at 5000 K, held it at 3200 K for 4.5 ps, cooled it to 1400 K in 9 ps and then to 100 K, and relaxed it. r²SCAN at 500 eV (PAW, Γ point, dipole correction) then relaxed it for up to 12 steps, towards 0.12 eV/Å. Atoms tagged 0 stayed where the potentials put them, and those tagged 2 moved as one body. The undoped stacks' and crystalline oxides' values were calculated beforehand in the DFT code, with the same PAW files. A threshold shift is the vacuum step of a blank, which is the same stack with a layer of HfO₂, less this stack's.", "check_against_measurements": "This method missed its check: for six elements, differences between mean shifts were 0.32 V off, where 0.25 was allowed and predicting no change gives 0.44. That supports a large change's direction, and not its size. The other quantities are unchecked. No measured shift was compared for Bi. Measured with Ti alone, in other stacks: about +0.25 V for 1 nm of its oxide (Maeng et al., Applied Physics Letters 96, 082905, 2010).", "limits": "There is no silicon channel, gate metal or fixed charge, and the layer was put at the interface by hand. The potentials have no explicit long-range electrostatics. PET-MAD's energies favour large dipoles more than r²SCAN's do, so it probably exaggerates differences between layers. The slab's free faces can set its gap. The melt's height is fixed by an assumed volume for each oxide, which the added thickness mostly repeats.", "note": "This is one small glass. Its step scatters from glass to glass by 0.6 to 1.2 V, depending on the layer, so only the mean of many is a prediction. A state's shares are as the DFT code divides it among the atoms, and another division would give other shares.", "zero_of_the_shifts": "The blank only adds HfO₂ to HfO₂, which should shift nothing, yet its vacuum step lies 0.26 ± 0.05 V from that of the stack with no layer, for an unknown cause. So the zero of these shifts is unsure by about that much, and those from the blank were mostly more negative than the measured ones.", "threshold_shift_of_all_cells_V": {"mean": -0.28, "standard_error": 0.057, "cells": 126, "mean_from_the_stack_with_no_layer": -0.018}, "r2SCAN": {"vacuum_step_hafnia_less_silica_eV": -1.045, "slab_gap_eV": 3.583, "highest_filled_state_shares": {"O": 0.95, "Si": 0.0, "Hf": 0.05, "Bi": 0.0, "Ti": 0.0}, "lowest_empty_state_shares": {"O": 0.2, "Si": 0.01, "Hf": 0.01, "Bi": 0.02, "Ti": 0.76}, "threshold_shift_V": -0.572, "largest_force_left_eV_per_angstrom": 0.096, "dopants": {"Bi": {"effective_coordination_number": 3.39, "oxygen_bond_angstrom": 2.171, "share_of_its_oxygens_on_Si": 0.33, "share_of_its_oxygens_on_Hf": 0.33}, "Ti": {"effective_coordination_number": 4.03, "oxygen_bond_angstrom": 1.841, "share_of_its_oxygens_on_Si": 0.4, "share_of_its_oxygens_on_Hf": 0.35}}, "Si_O_Si_bridges": 43, "oxygens_on_one_Si": 10, "O_O_bonds": 0}, "structure_from_the_learned_potentials": {"cell_angstrom": [10.5, 10.5, 29.0], "elements": "O O O O Si O Si O O O O O Si O O Si Si Si O Si Si O O O Si O Si O O Si O O O Si O O O O O Si Si O O Si O O O O O Si Si O O O O O O Si Si O Si O O O Si Si O O Si O O Si O O Hf Hf O O O O O O O O O Hf Hf O Hf O Hf Hf Hf Hf O O Hf O Hf O O O O O O O O Hf Hf O Hf Hf Hf O O O Hf O O O O O O Hf O Hf O O O O O O Hf Hf O O O Hf O O O O Hf Hf O O O O O O O O O Bi O Ti O Ti Ti Bi O O O Ti Ti Ti O", "tags": "10110000110111101011100100001110110111110001000101110100000011100101001011211212112221121211122221221211121222221122222121121111121221211112221211111111111111111111111", "positions_angstrom": [[8.375, 3.319, 11.745], [8.443, 6.073, 7.74], [6.24, 5.69, 12.005], [5.966, 0.027, 12.303], [9.724, 2.888, 8.221], [2.887, 0.908, 7.926], [4.263, 3.494, 6.894], [10.034, 6.24, 5.73], [3.994, 9.052, 8.678], [1.438, 9.347, 9.495], [4.219, 4.968, 6.227], [8.158, 6.178, 10.243], [3.058, 3.485, 9.856], [5.586, 6.719, 9.674], [0.323, 4.229, 11.653], [7.697, 0.242, 5.751], [2.975, 1.667, 11.363], [8.454, 5.959, 6.107], [8.465, 10.446, 11.592], [1.034, 5.486, 10.936], [6.618, 5.704, 10.435], [3.634, 6.554, 8.088], [2.22, 6.694, 5.924], [10.386, 1.616, 12.131], [1.938, 1.7, 6.839], [7.77, 4.581, 5.517], [6.352, 8.117, 6.011], [4.83, 7.526, 5.866], [6.765, 4.159, 9.818], [6.973, 0.194, 11.047], [8.879, 2.218, 9.44], [3.028, 2.708, 6.138], [8.949, 8.833, 8.994], [9.284, 5.799, 9.137], [8.655, 2.882, 7.034], [6.654, 1.689, 10.547], [5.355, 2.375, 13.81], [1.416, 6.558, 12.084], [3.326, 0.257, 10.575], [9.906, 0.07, 12.345], [7.491, 9.409, 8.394], [9.236, 10.458, 5.308], [0.541, 7.594, 7.825], [2.891, 10.194, 9.089], [6.641, 9.567, 5.279], [3.904, 3.24, 8.486], [10.012, 4.357, 8.856], [6.694, 9.744, 9.765], [6.643, 8.289, 7.593], [4.176, 7.5, 9.298], [7.672, 2.9, 10.35], [3.313, 7.608, 10.642], [7.672, 0.173, 7.385], [5.245, 3.577, 18.088], [0.144, 10.117, 7.592], [0.609, 8.67, 5.424], [5.844, 3.1, 6.723], [0.024, 8.908, 8.673], [0.727, 7.261, 6.224], [7.322, 1.73, 5.199], [9.865, 3.141, 12.373], [2.355, 4.926, 10.114], [0.085, 6.417, 9.954], [1.306, 0.767, 5.667], [0.179, 10.134, 5.962], [5.804, 0.821, 13.706], [0.671, 2.4, 7.64], [9.742, 3.428, 13.953], [3.73, 6.478, 6.491], [7.495, 7.1, 5.465], [4.024, 2.962, 11.102], [7.357, 3.101, 6.105], [7.624, 5.295, 19.886], [5.126, 0.089, 18.15], [7.433, 7.052, 23.373], [1.277, 3.548, 19.719], [4.045, 2.071, 16.24], [8.581, 1.803, 23.801], [2.246, 10.38, 15.249], [8.907, 3.554, 21.988], [7.561, 1.583, 19.523], [10.276, 8.757, 20.136], [3.331, 5.299, 23.798], [0.934, 3.55, 21.795], [0.894, 8.802, 23.754], [1.152, 0.08, 19.691], [9.231, 1.921, 18.4], [8.582, 8.801, 23.801], [6.539, 3.567, 19.634], [6.182, 3.555, 21.788], [3.714, 8.953, 18.425], [3.778, 1.81, 18.397], [1.275, 7.079, 19.725], [7.434, 3.553, 23.374], [3.337, 8.806, 23.797], [6.141, 8.804, 23.742], [4.773, 8.805, 22.268], [0.068, 3.404, 18.079], [10.025, 8.803, 22.279], [3.336, 1.803, 23.797], [2.709, 3.551, 18.239], [3.653, 3.553, 21.98], [7.563, 8.948, 19.501], [3.941, 8.418, 16.416], [5.39, 6.727, 17.913], [3.657, 7.053, 21.988], [2.569, 0.11, 18.11], [4.772, 1.805, 22.267], [7.436, 0.051, 23.374], [0.892, 1.804, 23.756], [10.024, 1.804, 22.28], [2.186, 3.551, 23.378], [6.306, 0.019, 19.726], [9.7, 4.929, 16.292], [8.906, 7.056, 21.983], [6.136, 5.304, 23.745], [2.186, 7.053, 23.379], [6.183, 7.051, 21.786], [0.935, 7.056, 21.794], [5.108, 5.299, 20.108], [3.656, 0.056, 21.981], [10.318, 5.263, 20.046], [5.046, 8.72, 20.049], [2.191, 0.052, 23.38], [3.538, 5.543, 16.44], [6.552, 6.984, 19.571], [1.522, 2.708, 15.338], [10.284, 1.868, 20.164], [5.048, 1.847, 20.105], [0.889, 5.307, 23.746], [2.675, 8.738, 13.131], [8.579, 5.306, 23.797], [4.77, 5.302, 22.27], [3.761, 5.262, 18.526], [6.14, 1.806, 23.741], [2.335, 5.284, 20.027], [0.039, 7.089, 18.12], [9.199, 5.303, 18.283], [8.016, 6.948, 18.068], [8.909, 0.053, 21.988], [0.935, 0.052, 21.799], [6.184, 0.052, 21.788], [9.208, 8.634, 18.299], [10.02, 5.306, 22.273], [2.848, 7.097, 18.437], [7.982, 3.595, 18.122], [2.719, 1.514, 12.926], [8.524, 9.452, 16.54], [2.288, 8.916, 19.953], [7.142, 0.728, 14.628], [4.66, 10.464, 14.464], [9.258, 1.832, 16.264], [4.586, 7.311, 14.279], [4.598, 5.437, 13.21], [10.15, 0.063, 18.282], [8.727, 0.247, 15.364], [0.384, 9.434, 11.791], [4.798, 6.635, 16.078], [2.804, 1.538, 14.844], [5.957, 3.073, 15.851], [9.729, 10.326, 13.946], [1.928, 2.335, 10.238], [2.323, 1.77, 19.938], [3.517, 9.118, 14.718], [1.879, 8.292, 11.657], [10.31, 3.385, 15.68], [5.707, 5.082, 15.047]]}, "structure_after_r2SCAN": {"cell_angstrom": [10.5, 10.5, 29.0], "elements": "O O O O Si O Si O O O O O Si O O Si Si Si O Si Si O O O Si O Si O O Si O O O Si O O O O O Si Si O O Si O O O O O Si Si O O O O O O Si Si O Si O O O Si Si O O Si O O Si O O Hf Hf O O O O O O O O O Hf Hf O Hf O Hf Hf Hf Hf O O Hf O Hf O O O O O O O O Hf Hf O Hf Hf Hf O O O Hf O O O O O O Hf O Hf O O O O O O Hf Hf O O O Hf O O O O Hf Hf O O O O O O O O O Bi O Ti O Ti Ti Bi O O O Ti Ti Ti O", "tags": "10110000110111101011100100001110110111110001000101110100000011100101001011211212112221121211122221221211121222221122222121121111121221211112221211111111111111111111111", "positions_angstrom": [[8.346, 3.26, 11.723], [8.443, 6.073, 7.74], [6.141, 5.587, 11.952], [5.867, -0.101, 12.229], [9.724, 2.888, 8.221], [2.887, 0.908, 7.926], [4.263, 3.494, 6.894], [10.034, 6.24, 5.73], [4.005, 9.042, 8.675], [1.456, 9.34, 9.47], [4.219, 4.968, 6.227], [8.132, 6.149, 10.249], [3.034, 3.444, 9.846], [5.59, 6.716, 9.655], [0.301, 4.137, 11.663], [7.697, 0.242, 5.751], [2.957, 1.628, 11.35], [8.454, 5.959, 6.107], [8.382, 10.404, 11.593], [1.003, 5.405, 10.952], [6.59, 5.661, 10.405], [3.634, 6.554, 8.088], [2.22, 6.694, 5.924], [10.358, 1.503, 12.031], [1.938, 1.7, 6.839], [7.77, 4.581, 5.517], [6.352, 8.117, 6.011], [4.83, 7.526, 5.866], [6.769, 4.126, 9.763], [6.907, 0.152, 11.025], [8.87, 2.198, 9.421], [3.028, 2.708, 6.138], [8.947, 8.829, 8.985], [9.268, 5.788, 9.148], [8.655, 2.882, 7.034], [6.613, 1.656, 10.528], [5.316, 2.15, 13.77], [1.438, 6.445, 12.108], [3.352, 0.245, 10.554], [9.854, -0.034, 12.273], [7.491, 9.409, 8.394], [9.236, 10.458, 5.308], [0.541, 7.594, 7.825], [2.901, 10.184, 9.079], [6.641, 9.567, 5.279], [3.904, 3.24, 8.486], [10.012, 4.357, 8.856], [6.658, 9.718, 9.735], [6.643, 8.289, 7.593], [4.177, 7.493, 9.295], [7.646, 2.857, 10.325], [3.287, 7.56, 10.623], [7.672, 0.173, 7.385], [5.168, 3.313, 18.019], [0.144, 10.117, 7.592], [0.609, 8.67, 5.424], [5.844, 3.1, 6.723], [0.024, 8.908, 8.673], [0.727, 7.261, 6.224], [7.322, 1.73, 5.199], [9.835, 3.019, 12.335], [2.317, 4.874, 10.099], [0.067, 6.387, 9.995], [1.306, 0.767, 5.667], [0.179, 10.134, 5.962], [5.735, 0.59, 13.683], [0.671, 2.4, 7.64], [9.7, 3.214, 13.925], [3.73, 6.478, 6.491], [7.495, 7.1, 5.465], [3.992, 2.94, 11.109], [7.357, 3.101, 6.105], [7.536, 5.018, 19.814], [5.035, -0.208, 18.078], [7.361, 6.757, 23.3], [1.199, 3.256, 19.645], [4.0, 1.838, 16.175], [8.509, 1.508, 23.728], [2.16, 10.214, 15.217], [8.835, 3.259, 21.915], [7.471, 1.283, 19.433], [10.194, 8.464, 20.054], [3.259, 5.004, 23.725], [0.862, 3.255, 21.722], [0.822, 8.507, 23.68], [1.068, -0.209, 19.615], [9.149, 1.631, 18.34], [8.51, 8.506, 23.728], [6.457, 3.281, 19.564], [6.11, 3.26, 21.715], [3.618, 8.672, 18.366], [3.693, 1.518, 18.33], [1.188, 6.79, 19.654], [7.362, 3.258, 23.301], [3.265, 8.511, 23.724], [6.069, 8.509, 23.669], [4.701, 8.51, 22.195], [-0.018, 3.116, 18.0], [9.953, 8.508, 22.206], [3.264, 1.508, 23.724], [2.63, 3.258, 18.17], [3.581, 3.258, 21.907], [7.479, 8.682, 19.391], [3.792, 8.166, 16.349], [5.296, 6.441, 17.802], [3.585, 6.758, 21.915], [2.474, -0.171, 18.036], [4.7, 1.51, 22.194], [7.364, -0.244, 23.301], [0.82, 1.509, 23.683], [9.952, 1.509, 22.207], [2.114, 3.256, 23.305], [6.217, -0.272, 19.654], [9.582, 4.679, 16.247], [8.834, 6.761, 21.91], [6.064, 5.009, 23.672], [2.114, 6.758, 23.305], [6.111, 6.756, 21.713], [0.863, 6.761, 21.721], [5.028, 5.027, 20.027], [3.584, -0.24, 21.908], [10.239, 4.968, 19.981], [4.972, 8.421, 19.973], [2.119, -0.243, 23.306], [3.408, 5.261, 16.362], [6.454, 6.705, 19.484], [1.448, 2.512, 15.35], [10.208, 1.584, 20.09], [4.968, 1.56, 20.028], [0.817, 5.012, 23.673], [2.569, 8.726, 13.036], [8.507, 5.01, 23.724], [4.698, 5.007, 22.197], [3.674, 4.976, 18.452], [6.068, 1.511, 23.668], [2.257, 4.992, 19.95], [-0.052, 6.796, 18.054], [9.104, 5.029, 18.237], [7.92, 6.668, 18.002], [8.837, -0.242, 21.915], [0.863, -0.243, 21.725], [6.112, -0.243, 21.715], [9.125, 8.346, 18.207], [9.948, 5.011, 22.2], [2.762, 6.813, 18.375], [7.9, 3.308, 18.07], [2.667, 1.439, 12.902], [8.516, 9.142, 16.418], [2.21, 8.632, 19.889], [7.077, 0.44, 14.586], [4.588, 10.22, 14.419], [9.161, 1.56, 16.211], [4.378, 7.105, 14.197], [4.454, 5.281, 13.082], [10.06, -0.219, 18.216], [8.685, -0.016, 15.29], [0.252, 9.294, 11.651], [4.625, 6.396, 15.996], [2.725, 1.368, 14.815], [5.878, 2.913, 15.766], [9.745, 10.203, 13.878], [1.914, 2.284, 10.216], [2.25, 1.481, 19.871], [3.388, 8.926, 14.671], [1.795, 8.188, 11.592], [10.213, 3.138, 15.671], [5.553, 4.887, 14.926]]}, "run_times": ["melt and quench of 2 cells with the learned potential PET-MAD, 64 runs (167 atoms): 2,158 to 6,281 s each on 4 vCPUs (AMD EPYC, Intel Xeon).", "r²SCAN relaxation, 128 runs (167 atoms): 103 to 1,185 s each on 16 vCPUs (AMD EPYC, Intel Xeon).", "HSE06 single point, 4 runs (167 atoms): 488 to 725 s each on 16 vCPUs (AMD EPYC, Intel Xeon)."]}